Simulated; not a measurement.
{"material": "amorphous P₁O₂.₁₄N₀.₂₄ on GaN", "family": "amorphous insulators on GaN and silicon carbide", "design": {"channel": "GaN", "host": "P", "guest": "P", "share": 0.3, "nitrogen": 0.1}, "what": "one periodic stack of amorphous P₁O₂.₁₄N₀.₂₄ and GaN(0001), with two interfaces", "formula": "Ga120H18N129O83P35", "method": "Quenched from the melt with the learned potential PET-MAD, and partly relaxed in r²SCAN with the channel's inner planes held. The barriers use this stack's line-up, HSE06 edges for the channel, and dielectric-dependent PBE0 edges for the vibrating glass. The channel is two mirrored halves, whose backs are capped with hydrogen and face each other across a gap.", "check_against_measurements": {"summary": "Barriers for holes were compared with 18 photoemission values from three groups, mostly of simple oxides on GaN. A change of insulator within one group's values was 0.63 eV off, against 1.03 eV for predicting no change, but among the metal oxides alone it was hardly better than predicting no change. Barriers for electrons failed the same check (1.6 eV off, no better than no change), and oxynitrides, the interface's own dipole and the other properties are unchecked.", "properties": {"barrier for holes": {"bar": "missed, with an error in a change of 0.63 eV, where 0.5 was allowed and predicting no change gives 1.03", "least_change_taken_as_resolved": "0.65 eV"}}, "failed": {"barrier for electrons": "an error in a change of 1.63 eV, against a bar of 0.50 and 1.60 for predicting no change"}}, "known_limit": "Against 12 measured cases on GaN and SiC, ten of this method's conduction edges were within about 0.8 eV, as often high as low. MgO's was about 3 eV too low, and that of an oxide of Al and Ti 1.5 eV too high. So a change in the barrier for electrons between insulators was no better than predicting none.", "caveats": ["By our own rule, a cell is partly crystallised if its cations' strongest Bragg peak is over half a perfect crystal's. Glassy ones have 0.15 to 0.4 of it, and some lie between.", "The hybrid's gaps of these glasses can miss those of real films by about 2 eV either way. Silica's is 9.9 eV against a measured 8.9 (Afanas'ev and Stesmans, 2000), and MgO's barriers on GaN are 2.3 eV for holes and 0.1 for electrons, against a measured 1.2 and 2.8 (Supardan and colleagues, 2019)."], "quench_ps": 13.8, "partly_crystallised": false, "strongest_bragg_peak_of_the_cations": 0.271, "barriers_ev": {"electrons": null, "holes": null}, "r2scan_gap_at_one_k_point_ev": 0.09, "largest_force_left_ev_angstrom": 0.18, "structure_from_learned_potential": {"lattice_angstrom": [[9.567, 5.524, 0.0], [-9.567, 5.524, 0.0], [0.0, 0.0, 50.265]], "sites_fractional": [["Ga", 0.9952, 0.496, 0.5593], ["Ga", 0.171, 0.8445, 0.5586], ["Ga", 0.0051, 0.0072, 0.5573], ["Ga", 0.1691, 0.3324, 0.5542], ["Ga", 0.3342, 0.6698, 0.5578], ["Ga", 0.3432, 0.1669, 0.5548], ["Ga", 0.5025, 0.5033, 0.5573], ["Ga", 0.6679, 0.8355, 0.5597], ["Ga", 0.5014, 0.9963, 0.5588], ["Ga", 0.6723, 0.3387, 0.5598], ["Ga", 0.8428, 0.6719, 0.5572], ["Ga", 0.8268, 0.16, 0.5579], ["N", 0.1636, 0.6681, 0.5479], ["N", 0.338, 0.9984, 0.5436], ["N", 0.1745, 0.1678, 0.5445], ["N", 0.3354, 0.5018, 0.5442], ["N", 0.5023, 0.8309, 0.545], ["N", 0.5072, 0.3399, 0.5459], ["N", 0.6714, 0.6692, 0.5471], ["N", 0.8352, 0.9981, 0.5452], ["N", 0.6632, 0.17, 0.5455], ["N", 0.8353, 0.5021, 0.545], ["N", 0.0032, 0.841, 0.5444], ["N", 0.9984, 0.3287, 0.546], ["Ga", 0.1658, 0.667, 0.5074], ["Ga", 0.334, 0.9986, 0.5058], ["Ga", 0.1672, 0.1657, 0.5056], ["Ga", 0.3343, 0.501, 0.5057], ["Ga", 0.5007, 0.8335, 0.5065], ["Ga", 0.5023, 0.3349, 0.5065], ["Ga", 0.6679, 0.668, 0.5071], ["Ga", 0.8331, 0.9992, 0.5065], ["Ga", 0.6653, 0.1671, 0.5068], ["Ga", 0.8332, 0.4997, 0.5065], ["Ga", 0.0006, 0.8345, 0.5061], ["Ga", 0.9986, 0.3325, 0.5065], ["N", 0.0, 0.5, 0.4938], ["N", 0.1667, 0.8333, 0.4938], ["N", 0.0, 0.0, 0.4938], ["N", 0.1667, 0.3333, 0.4938], ["N", 0.3333, 0.6667, 0.4938], ["N", 0.3333, 0.1667, 0.4938], ["N", 0.5, 0.5, 0.4938], ["N", 0.6667, 0.8333, 0.4938], ["N", 0.5, 0.0, 0.4938], ["N", 0.6667, 0.3333, 0.4938], ["N", 0.8333, 0.6667, 0.4938], ["N", 0.8333, 0.1667, 0.4938], ["Ga", 0.0, 0.5, 0.4549], ["Ga", 0.1667, 0.8333, 0.4549], ["Ga", 0.0, 0.0, 0.4549], ["Ga", 0.1667, 0.3333, 0.4549], ["Ga", 0.3333, 0.6667, 0.4549], ["Ga", 0.3333, 0.1667, 0.4549], ["Ga", 0.5, 0.5, 0.4549], ["Ga", 0.6667, 0.8333, 0.4549], ["Ga", 0.5, 0.0, 0.4549], ["Ga", 0.6667, 0.3333, 0.4549], ["Ga", 0.8333, 0.6667, 0.4549], ["Ga", 0.8333, 0.1667, 0.4549], ["N", 0.1667, 0.6667, 0.4421], ["N", 0.3333, 1.0, 0.4421], ["N", 0.1667, 0.1667, 0.4421], ["N", 0.3333, 0.5, 0.4421], ["N", 0.5, 0.8333, 0.4421], ["N", 0.5, 0.3333, 0.4421], ["N", 0.6667, 0.6667, 0.4421], ["N", 0.8333, 1.0, 0.4421], ["N", 0.6667, 0.1667, 0.4421], ["N", 0.8333, 0.5, 0.4421], ["N", 0.0, 0.8333, 0.4421], ["N", 1.0, 0.3333, 0.4421], ["Ga", 0.1667, 0.6667, 0.4032], ["Ga", 0.3333, 1.0, 0.4032], ["Ga", 0.1667, 0.1667, 0.4032], ["Ga", 0.3333, 0.5, 0.4032], ["Ga", 0.5, 0.8333, 0.4032], ["Ga", 0.5, 0.3333, 0.4032], ["Ga", 0.6667, 0.6667, 0.4032], ["Ga", 0.8333, 1.0, 0.4032], ["Ga", 0.6667, 0.1667, 0.4032], ["Ga", 0.8333, 0.5, 0.4032], ["Ga", 0.0, 0.8333, 0.4032], ["Ga", 1.0, 0.3333, 0.4032], ["N", 0.0, 0.5, 0.3904], ["N", 0.1667, 0.8333, 0.3904], ["N", 0.0, 0.0, 0.3904], ["N", 0.1667, 0.3333, 0.3904], ["N", 0.3333, 0.6667, 0.3904], ["N", 0.3333, 0.1667, 0.3904], ["N", 0.5, 0.5, 0.3904], ["N", 0.6667, 0.8333, 0.3904], ["N", 0.5, 0.0, 0.3904], ["N", 0.6667, 0.3333, 0.3904], ["N", 0.8333, 0.6667, 0.3904], ["N", 0.8333, 0.1667, 0.3904], ["Ga", 0.0, 0.5, 0.3515], ["Ga", 0.1667, 0.8333, 0.3515], ["Ga", 0.0, 0.0, 0.3515], ["Ga", 0.1667, 0.3333, 0.3515], ["Ga", 0.3333, 0.6667, 0.3515], ["Ga", 0.3333, 0.1667, 0.3515], ["Ga", 0.5, 0.5, 0.3515], ["Ga", 0.6667, 0.8333, 0.3515], ["Ga", 0.5, 0.0, 0.3515], ["Ga", 0.6667, 0.3333, 0.3515], ["Ga", 0.8333, 0.6667, 0.3515], ["Ga", 0.8333, 0.1667, 0.3515], ["N", 0.1667, 0.6667, 0.3388], ["N", 0.3333, 1.0, 0.3388], ["N", 0.1667, 0.1667, 0.3388], ["N", 0.3333, 0.5, 0.3388], ["N", 0.5, 0.8333, 0.3388], ["N", 0.5, 0.3333, 0.3388], ["N", 0.6667, 0.6667, 0.3388], ["N", 0.8333, 1.0, 0.3388], ["N", 0.6667, 0.1667, 0.3388], ["N", 0.8333, 0.5, 0.3388], ["N", 0.0, 0.8333, 0.3388], ["N", 1.0, 0.3333, 0.3388], ["H", 0.3333, 1.0, 0.3185], ["H", 0.1667, 0.1667, 0.3185], ["H", 0.3333, 0.5, 0.3185], ["H", 0.5, 0.8333, 0.3185], ["H", 0.6667, 0.6667, 0.3185], ["H", 0.6667, 0.1667, 0.3185], ["H", 0.8333, 0.5, 0.3185], ["H", 0.0, 0.8333, 0.3185], ["H", 1.0, 0.3333, 0.3185], ["Ga", 1.0, 0.4982, 0.0013], ["Ga", 0.1728, 0.8304, 0.9973], ["Ga", 0.0045, 0.0016, 0.9993], ["Ga", 0.1662, 0.3286, 0.0002], ["Ga", 0.3341, 0.6636, 0.0017], ["Ga", 0.3368, 0.1684, 0.9998], ["Ga", 0.5019, 0.5006, 0.0036], ["Ga", 0.6656, 0.8284, 0.0006], ["Ga", 0.4966, 0.992, 0.9987], ["Ga", 0.6665, 0.3329, 0.0011], ["Ga", 0.8321, 0.6653, 0.0006], ["Ga", 0.8315, 0.1634, 0.0019], ["N", 0.1648, 0.6636, 0.0129], ["N", 0.3338, 0.9995, 0.0116], ["N", 0.1695, 0.165, 0.013], ["N", 0.3302, 0.4949, 0.0131], ["N", 0.5024, 0.8313, 0.0135], ["N", 0.5023, 0.3326, 0.0134], ["N", 0.6701, 0.6678, 0.0151], ["N", 0.8345, 0.9978, 0.0117], ["N", 0.6624, 0.1617, 0.0121], ["N", 0.8336, 0.4997, 0.013], ["N", 0.0046, 0.8328, 0.0102], ["N", 0.9996, 0.3303, 0.0129], ["Ga", 0.1663, 0.6669, 0.0517], ["Ga", 0.3333, 0.9997, 0.0509], ["Ga", 0.1674, 0.1665, 0.0517], ["Ga", 0.3323, 0.4993, 0.0521], ["Ga", 0.5008, 0.8336, 0.0519], ["Ga", 0.5002, 0.3326, 0.0522], ["Ga", 0.6677, 0.6675, 0.0528], ["Ga", 0.8336, 0.9992, 0.0516], ["Ga", 0.6651, 0.1653, 0.0516], ["Ga", 0.8333, 0.5003, 0.052], ["Ga", 0.0015, 0.8335, 0.0507], ["Ga", 0.0005, 0.3333, 0.052], ["N", 0.0, 0.5, 0.0644], ["N", 0.1667, 0.8333, 0.0644], ["N", 0.0, 0.0, 0.0644], ["N", 0.1667, 0.3333, 0.0644], ["N", 0.3333, 0.6667, 0.0644], ["N", 0.3333, 0.1667, 0.0644], ["N", 0.5, 0.5, 0.0644], ["N", 0.6667, 0.8333, 0.0644], ["N", 0.5, 0.0, 0.0644], ["N", 0.6667, 0.3333, 0.0644], ["N", 0.8333, 0.6667, 0.0644], ["N", 0.8333, 0.1667, 0.0644], ["Ga", 0.0, 0.5, 0.1033], ["Ga", 0.1667, 0.8333, 0.1033], ["Ga", 0.0, 0.0, 0.1033], ["Ga", 0.1667, 0.3333, 0.1033], ["Ga", 0.3333, 0.6667, 0.1033], ["Ga", 0.3333, 0.1667, 0.1033], ["Ga", 0.5, 0.5, 0.1033], ["Ga", 0.6667, 0.8333, 0.1033], ["Ga", 0.5, 0.0, 0.1033], ["Ga", 0.6667, 0.3333, 0.1033], ["Ga", 0.8333, 0.6667, 0.1033], ["Ga", 0.8333, 0.1667, 0.1033], ["N", 0.1667, 0.6667, 0.1161], ["N", 0.3333, 1.0, 0.1161], ["N", 0.1667, 0.1667, 0.1161], ["N", 0.3333, 0.5, 0.1161], ["N", 0.5, 0.8333, 0.1161], ["N", 0.5, 0.3333, 0.1161], ["N", 0.6667, 0.6667, 0.1161], ["N", 0.8333, 1.0, 0.1161], ["N", 0.6667, 0.1667, 0.1161], ["N", 0.8333, 0.5, 0.1161], ["N", 0.0, 0.8333, 0.1161], ["N", 1.0, 0.3333, 0.1161], ["Ga", 0.1667, 0.6667, 0.155], ["Ga", 0.3333, 1.0, 0.155], ["Ga", 0.1667, 0.1667, 0.155], ["Ga", 0.3333, 0.5, 0.155], ["Ga", 0.5, 0.8333, 0.155], ["Ga", 0.5, 0.3333, 0.155], ["Ga", 0.6667, 0.6667, 0.155], ["Ga", 0.8333, 1.0, 0.155], ["Ga", 0.6667, 0.1667, 0.155], ["Ga", 0.8333, 0.5, 0.155], ["Ga", 0.0, 0.8333, 0.155], ["Ga", 1.0, 0.3333, 0.155], ["N", 0.0, 0.5, 0.1677], ["N", 0.1667, 0.8333, 0.1677], ["N", 0.0, 0.0, 0.1677], ["N", 0.1667, 0.3333, 0.1677], ["N", 0.3333, 0.6667, 0.1677], ["N", 0.3333, 0.1667, 0.1677], ["N", 0.5, 0.5, 0.1677], ["N", 0.6667, 0.8333, 0.1677], ["N", 0.5, 0.0, 0.1677], ["N", 0.6667, 0.3333, 0.1677], ["N", 0.8333, 0.6667, 0.1677], ["N", 0.8333, 0.1667, 0.1677], ["Ga", 0.0, 0.5, 0.2067], ["Ga", 0.1667, 0.8333, 0.2067], ["Ga", 0.0, 0.0, 0.2067], ["Ga", 0.1667, 0.3333, 0.2067], ["Ga", 0.3333, 0.6667, 0.2067], ["Ga", 0.3333, 0.1667, 0.2067], ["Ga", 0.5, 0.5, 0.2067], ["Ga", 0.6667, 0.8333, 0.2067], ["Ga", 0.5, 0.0, 0.2067], ["Ga", 0.6667, 0.3333, 0.2067], ["Ga", 0.8333, 0.6667, 0.2067], ["Ga", 0.8333, 0.1667, 0.2067], ["N", 0.1667, 0.6667, 0.2194], ["N", 0.3333, 1.0, 0.2194], ["N", 0.1667, 0.1667, 0.2194], ["N", 0.3333, 0.5, 0.2194], ["N", 0.5, 0.8333, 0.2194], ["N", 0.5, 0.3333, 0.2194], ["N", 0.6667, 0.6667, 0.2194], ["N", 0.8333, 1.0, 0.2194], ["N", 0.6667, 0.1667, 0.2194], ["N", 0.8333, 0.5, 0.2194], ["N", 0.0, 0.8333, 0.2194], ["N", 1.0, 0.3333, 0.2194], ["H", 0.3333, 1.0, 0.2397], ["H", 0.1667, 0.1667, 0.2397], ["H", 0.3333, 0.5, 0.2397], ["H", 0.5, 0.8333, 0.2397], ["H", 0.6667, 0.6667, 0.2397], ["H", 0.6667, 0.1667, 0.2397], ["H", 0.8333, 0.5, 0.2397], ["H", 0.0, 0.8333, 0.2397], ["H", 1.0, 0.3333, 0.2397], ["O", 0.4725, 0.5046, 0.5953], ["O", 0.9297, 0.1091, 0.7511], ["N", 0.6743, 0.0803, 0.8226], ["O", 0.1972, 0.5728, 0.8916], ["O", 0.3962, 0.9902, 0.6974], ["O", 0.3065, 0.1555, 0.6944], ["P", 0.496, 0.5197, 0.9095], ["P", 0.5286, 0.9612, 0.8155], ["O", 0.3415, 0.0671, 0.7867], ["O", 0.3109, 0.4714, 0.6347], ["O", 0.5428, 0.2318, 0.7136], ["O", 0.4093, 0.9828, 0.8243], ["P", 0.8256, 0.1262, 0.8123], ["P", 0.8289, 0.337, 0.9544], ["O", 0.4113, 0.2915, 0.7606], ["O", 0.6743, 0.7988, 0.9638], ["O", 0.8045, 0.9955, 0.7931], ["P", 0.5683, 0.9863, 0.757], ["N", 0.4529, 0.7407, 0.8762], ["O", 0.4409, 0.7859, 0.6933], ["O", 0.1717, 0.3907, 0.6783], ["O", 0.971, 0.8435, 0.6338], ["O", 0.2147, 0.3335, 0.5935], ["O", 0.8344, 0.3038, 0.9244], ["O", 0.6758, 0.936, 0.7494], ["O", 0.5095, 0.9178, 0.7847], ["O", 0.8609, 0.2407, 0.7886], ["O", 0.9628, 0.4618, 0.9641], ["O", 0.3337, 0.6779, 0.9658], ["O", 0.1486, 0.3023, 0.9636], ["P", 0.6637, 0.3894, 0.7097], ["P", 0.4079, 0.6943, 0.847], ["P", 0.352, 0.6817, 0.9011], ["P", 0.0937, 0.1873, 0.7544], ["O", 0.3696, 0.3195, 0.8336], ["P", 0.1615, 0.4028, 0.65], ["O", 0.3429, 0.7607, 0.6353], ["O", 0.0973, 0.4919, 0.6391], ["P", 0.143, 0.499, 0.862], ["O", 0.9499, 0.4289, 0.5937], ["O", 0.4348, 0.3848, 0.9273], ["P", 0.2735, 0.0466, 0.61], ["O", 0.1695, 0.9622, 0.8264], ["P", 0.8306, 0.151, 0.9268], ["O", 0.7929, 0.6547, 0.964], ["O", 0.0742, 0.476, 0.7911], ["P", 0.1186, 0.1818, 0.6132], ["O", 0.6979, 0.3364, 0.9635], ["P", 0.3347, 0.4879, 0.604], ["O", 0.1337, 0.3431, 0.7585], ["N", 0.1484, 0.1245, 0.7751], ["O", 0.4311, 0.5779, 0.8343], ["P", 0.3088, 0.4086, 0.835], ["O", 0.9574, 0.6359, 0.7208], ["P", 0.4431, 0.147, 0.6895], ["N", 0.0682, 0.6568, 0.6725], ["P", 0.0846, 0.171, 0.9456], ["O", 0.527, 0.5078, 0.8821], ["O", 0.3696, 0.2146, 0.9643], ["P", 0.7051, 0.9772, 0.6118], ["O", 0.296, 0.5897, 0.5926], ["O", 0.2472, 0.6408, 0.8433], ["O", 0.9964, 0.4559, 0.8591], ["O", 0.073, 0.2572, 0.6342], ["P", 0.081, 0.6424, 0.7028], ["O", 0.4716, 0.9434, 0.9629], ["O", 0.3829, 0.1474, 0.5901], ["P", 0.2551, 0.9352, 0.808], ["P", 0.414, 0.891, 0.6205], ["O", 0.4014, 0.8877, 0.5895], ["P", 0.3415, 0.808, 0.9517], ["O", 0.7238, 0.0798, 0.5883], ["O", 0.6389, 0.6304, 0.9253], ["O", 0.0228, 0.0374, 0.9629], ["O", 0.4966, 0.8146, 0.827], ["O", 0.8169, 0.0074, 0.6304], ["P", 0.384, 0.8533, 0.7095], ["O", 0.1436, 0.182, 0.7246], ["O", 0.4357, 0.8893, 0.739], ["P", 0.8887, 0.4689, 0.7278], ["O", 0.9166, 0.4061, 0.753], ["P", 0.1837, 0.0659, 0.7156], ["O", 0.2397, 0.4001, 0.8047], ["O", 0.7015, 0.3712, 0.5967], ["O", 0.4155, 0.1482, 0.9178], ["O", 0.0919, 0.7022, 0.6221], ["O", 0.6458, 0.834, 0.5962], ["O", 0.5049, 0.1894, 0.6634], ["P", 0.3636, 0.2213, 0.9337], ["O", 0.5736, 0.9761, 0.6268], ["O", 0.9431, 0.1703, 0.8301], ["O", 0.9065, 0.6871, 0.5919], ["N", 0.9771, 0.1685, 0.9249], ["O", 0.7007, 0.0358, 0.9172], ["P", 0.302, 0.1503, 0.7676], ["O", 0.7946, 0.2519, 0.6289], ["P", 0.912, 0.4004, 0.7855], ["O", 0.2179, 0.8066, 0.7932], ["O", 0.072, 0.9394, 0.7039], ["O", 0.7355, 0.4528, 0.7374], ["O", 0.2105, 0.8174, 0.9614], ["O", 0.5281, 0.5366, 0.9681], ["P", 0.8214, 0.3726, 0.6131], ["O", 0.6231, 0.1351, 0.754], ["O", 0.2184, 0.7626, 0.715], ["O", 0.2628, 0.0494, 0.7398], ["P", 0.0318, 0.5901, 0.6446], ["O", 0.3949, 0.5773, 0.9167], ["N", 0.1482, 0.9108, 0.5936], ["P", 0.66, 0.6576, 0.9559], ["O", 0.8433, 0.8466, 0.7585], ["O", 0.8758, 0.5009, 0.6362], ["P", 0.8164, 0.9591, 0.7636], ["O", 0.0465, 0.4965, 0.7137], ["O", 0.3488, 0.9917, 0.6288], ["P", 0.0147, 0.7898, 0.6118], ["O", 0.8019, 0.3733, 0.7029], ["N", 0.2034, 0.3982, 0.8571], ["O", 0.8193, 0.1916, 0.9636], ["N", 0.3496, 0.788, 0.921], ["O", 0.6312, 0.4686, 0.691], ["O", 0.202, 0.1733, 0.9277], ["N", 0.2123, 0.1305, 0.6257], ["P", 0.2065, 0.4664, 0.7811], ["O", 0.8363, 0.4597, 0.7979], ["O", 0.013, 0.1001, 0.5918], ["O", 0.3143, 0.5941, 0.7691]]}, "structure_after_r2scan": {"lattice_angstrom": [[9.567, 5.524, 0.0], [-9.567, 5.524, 0.0], [0.0, 0.0, 50.265]], "sites_fractional": [["Ga", 0.9933, 0.494, 0.5593], ["Ga", 0.1709, 0.8441, 0.5593], ["Ga", 0.0042, 0.0063, 0.5576], ["Ga", 0.1683, 0.3314, 0.5545], ["Ga", 0.3325, 0.6695, 0.5582], ["Ga", 0.3419, 0.1656, 0.5552], ["Ga", 0.5008, 0.5026, 0.5578], ["Ga", 0.6661, 0.8335, 0.5597], ["Ga", 0.5032, 0.996, 0.5596], ["Ga", 0.6704, 0.3387, 0.5594], ["Ga", 0.8417, 0.6715, 0.5574], ["Ga", 0.8242, 0.1584, 0.5583], ["N", 0.1619, 0.6671, 0.548], ["N", 0.338, 0.9978, 0.544], ["N", 0.1735, 0.1672, 0.5447], ["N", 0.3342, 0.5011, 0.5443], ["N", 0.5011, 0.83, 0.5451], ["N", 0.5048, 0.3391, 0.5459], ["N", 0.6699, 0.6677, 0.5471], ["N", 0.834, 0.9972, 0.5454], ["N", 0.6632, 0.1707, 0.5453], ["N", 0.8348, 0.5024, 0.545], ["N", 0.003, 0.8403, 0.5446], ["N", 0.9976, 0.3273, 0.5462], ["Ga", 0.1656, 0.6671, 0.5076], ["Ga", 0.334, 0.9985, 0.5061], ["Ga", 0.1672, 0.1657, 0.5057], ["Ga", 0.3343, 0.501, 0.5059], ["Ga", 0.5004, 0.8334, 0.5066], ["Ga", 0.5018, 0.3348, 0.5066], ["Ga", 0.6675, 0.6677, 0.5072], ["Ga", 0.833, 0.9991, 0.5067], ["Ga", 0.6651, 0.167, 0.5068], ["Ga", 0.8332, 0.5, 0.5066], ["Ga", 0.0007, 0.8345, 0.5063], ["Ga", 0.9984, 0.3323, 0.5066], ["N", 0.0, 0.5, 0.4938], ["N", 0.1667, 0.8333, 0.4938], ["N", 0.0, 0.0, 0.4938], ["N", 0.1667, 0.3333, 0.4938], ["N", 0.3333, 0.6667, 0.4938], ["N", 0.3333, 0.1667, 0.4938], ["N", 0.5, 0.5, 0.4938], ["N", 0.6667, 0.8333, 0.4938], ["N", 0.5, 0.0, 0.4938], ["N", 0.6667, 0.3333, 0.4938], ["N", 0.8333, 0.6667, 0.4938], ["N", 0.8333, 0.1667, 0.4938], ["Ga", 0.0, 0.5, 0.4549], ["Ga", 0.1667, 0.8333, 0.4549], ["Ga", 0.0, 0.0, 0.4549], ["Ga", 0.1667, 0.3333, 0.4549], ["Ga", 0.3333, 0.6667, 0.4549], ["Ga", 0.3333, 0.1667, 0.4549], ["Ga", 0.5, 0.5, 0.4549], ["Ga", 0.6667, 0.8333, 0.4549], ["Ga", 0.5, 0.0, 0.4549], ["Ga", 0.6667, 0.3333, 0.4549], ["Ga", 0.8333, 0.6667, 0.4549], ["Ga", 0.8333, 0.1667, 0.4549], ["N", 0.1667, 0.6667, 0.4421], ["N", 0.3333, 1.0, 0.4421], ["N", 0.1667, 0.1667, 0.4421], ["N", 0.3333, 0.5, 0.4421], ["N", 0.5, 0.8333, 0.4421], ["N", 0.5, 0.3333, 0.4421], ["N", 0.6667, 0.6667, 0.4421], ["N", 0.8333, 1.0, 0.4421], ["N", 0.6667, 0.1667, 0.4421], ["N", 0.8333, 0.5, 0.4421], ["N", 0.0, 0.8333, 0.4421], ["N", 1.0, 0.3333, 0.4421], ["Ga", 0.1667, 0.6667, 0.4032], ["Ga", 0.3333, 1.0, 0.4032], ["Ga", 0.1667, 0.1667, 0.4032], ["Ga", 0.3333, 0.5, 0.4032], ["Ga", 0.5, 0.8333, 0.4032], ["Ga", 0.5, 0.3333, 0.4032], ["Ga", 0.6667, 0.6667, 0.4032], ["Ga", 0.8333, 1.0, 0.4032], ["Ga", 0.6667, 0.1667, 0.4032], ["Ga", 0.8333, 0.5, 0.4032], ["Ga", 0.0, 0.8333, 0.4032], ["Ga", 1.0, 0.3333, 0.4032], ["N", 0.0, 0.5, 0.3904], ["N", 0.1667, 0.8333, 0.3904], ["N", 0.0, 0.0, 0.3904], ["N", 0.1667, 0.3333, 0.3904], ["N", 0.3333, 0.6667, 0.3904], ["N", 0.3333, 0.1667, 0.3904], ["N", 0.5, 0.5, 0.3904], ["N", 0.6667, 0.8333, 0.3904], ["N", 0.5, 0.0, 0.3904], ["N", 0.6667, 0.3333, 0.3904], ["N", 0.8333, 0.6667, 0.3904], ["N", 0.8333, 0.1667, 0.3904], ["Ga", 0.0, 0.5, 0.3515], ["Ga", 0.1667, 0.8333, 0.3515], ["Ga", 0.0, 0.0, 0.3515], ["Ga", 0.1667, 0.3333, 0.3515], ["Ga", 0.3333, 0.6667, 0.3515], ["Ga", 0.3333, 0.1667, 0.3515], ["Ga", 0.5, 0.5, 0.3515], ["Ga", 0.6667, 0.8333, 0.3515], ["Ga", 0.5, 0.0, 0.3515], ["Ga", 0.6667, 0.3333, 0.3515], ["Ga", 0.8333, 0.6667, 0.3515], ["Ga", 0.8333, 0.1667, 0.3515], ["N", 0.1667, 0.6667, 0.3388], ["N", 0.3333, 1.0, 0.3388], ["N", 0.1667, 0.1667, 0.3388], ["N", 0.3333, 0.5, 0.3388], ["N", 0.5, 0.8333, 0.3388], ["N", 0.5, 0.3333, 0.3388], ["N", 0.6667, 0.6667, 0.3388], ["N", 0.8333, 1.0, 0.3388], ["N", 0.6667, 0.1667, 0.3388], ["N", 0.8333, 0.5, 0.3388], ["N", 0.0, 0.8333, 0.3388], ["N", 1.0, 0.3333, 0.3388], ["H", 0.3333, 1.0, 0.3185], ["H", 0.1667, 0.1667, 0.3185], ["H", 0.3333, 0.5, 0.3185], ["H", 0.5, 0.8333, 0.3185], ["H", 0.6667, 0.6667, 0.3185], ["H", 0.6667, 0.1667, 0.3185], ["H", 0.8333, 0.5, 0.3185], ["H", 0.0, 0.8333, 0.3185], ["H", 1.0, 0.3333, 0.3185], ["Ga", 0.999, 0.4976, 0.0004], ["Ga", 0.1724, 0.8323, 0.9975], ["Ga", 0.0024, 0.0036, 0.9987], ["Ga", 0.1646, 0.3291, 0.9995], ["Ga", 0.3336, 0.6652, 0.0014], ["Ga", 0.3366, 0.1702, 0.9997], ["Ga", 0.501, 0.5008, 0.0031], ["Ga", 0.6651, 0.8299, 0.0004], ["Ga", 0.4981, 0.9953, 0.9995], ["Ga", 0.6666, 0.3329, 0.0004], ["Ga", 0.8306, 0.6658, 0.9999], ["Ga", 0.8312, 0.1654, 0.0025], ["N", 0.1634, 0.664, 0.0128], ["N", 0.3334, 0.0015, 0.012], ["N", 0.1683, 0.1659, 0.0127], ["N", 0.3294, 0.4956, 0.0127], ["N", 0.5021, 0.8321, 0.0137], ["N", 0.5032, 0.3341, 0.0133], ["N", 0.6694, 0.6686, 0.0149], ["N", 0.8336, 0.9984, 0.0121], ["N", 0.6618, 0.1635, 0.0132], ["N", 0.8335, 0.5011, 0.0126], ["N", 0.0033, 0.8344, 0.0099], ["N", 0.0009, 0.3323, 0.0133], ["Ga", 0.1658, 0.6666, 0.0515], ["Ga", 0.3333, 0.0002, 0.051], ["Ga", 0.167, 0.1667, 0.0514], ["Ga", 0.332, 0.4992, 0.0517], ["Ga", 0.5009, 0.8337, 0.0519], ["Ga", 0.5006, 0.3329, 0.052], ["Ga", 0.6676, 0.6676, 0.0526], ["Ga", 0.8333, 0.9991, 0.0514], ["Ga", 0.6649, 0.1658, 0.0518], ["Ga", 0.8333, 0.5005, 0.0515], ["Ga", 0.0011, 0.8337, 0.0504], ["Ga", 0.001, 0.3339, 0.0519], ["N", 0.0, 0.5, 0.0644], ["N", 0.1667, 0.8333, 0.0644], ["N", 0.0, 0.0, 0.0644], ["N", 0.1667, 0.3333, 0.0644], ["N", 0.3333, 0.6667, 0.0644], ["N", 0.3333, 0.1667, 0.0644], ["N", 0.5, 0.5, 0.0644], ["N", 0.6667, 0.8333, 0.0644], ["N", 0.5, 0.0, 0.0644], ["N", 0.6667, 0.3333, 0.0644], ["N", 0.8333, 0.6667, 0.0644], ["N", 0.8333, 0.1667, 0.0644], ["Ga", 0.0, 0.5, 0.1033], ["Ga", 0.1667, 0.8333, 0.1033], ["Ga", 0.0, 0.0, 0.1033], ["Ga", 0.1667, 0.3333, 0.1033], ["Ga", 0.3333, 0.6667, 0.1033], ["Ga", 0.3333, 0.1667, 0.1033], ["Ga", 0.5, 0.5, 0.1033], ["Ga", 0.6667, 0.8333, 0.1033], ["Ga", 0.5, 0.0, 0.1033], ["Ga", 0.6667, 0.3333, 0.1033], ["Ga", 0.8333, 0.6667, 0.1033], ["Ga", 0.8333, 0.1667, 0.1033], ["N", 0.1667, 0.6667, 0.1161], ["N", 0.3333, 1.0, 0.1161], ["N", 0.1667, 0.1667, 0.1161], ["N", 0.3333, 0.5, 0.1161], ["N", 0.5, 0.8333, 0.1161], ["N", 0.5, 0.3333, 0.1161], ["N", 0.6667, 0.6667, 0.1161], ["N", 0.8333, 1.0, 0.1161], ["N", 0.6667, 0.1667, 0.1161], ["N", 0.8333, 0.5, 0.1161], ["N", 0.0, 0.8333, 0.1161], ["N", 1.0, 0.3333, 0.1161], ["Ga", 0.1667, 0.6667, 0.155], ["Ga", 0.3333, 1.0, 0.155], ["Ga", 0.1667, 0.1667, 0.155], ["Ga", 0.3333, 0.5, 0.155], ["Ga", 0.5, 0.8333, 0.155], ["Ga", 0.5, 0.3333, 0.155], ["Ga", 0.6667, 0.6667, 0.155], ["Ga", 0.8333, 1.0, 0.155], ["Ga", 0.6667, 0.1667, 0.155], ["Ga", 0.8333, 0.5, 0.155], ["Ga", 0.0, 0.8333, 0.155], ["Ga", 1.0, 0.3333, 0.155], ["N", 0.0, 0.5, 0.1677], ["N", 0.1667, 0.8333, 0.1677], ["N", 0.0, 0.0, 0.1677], ["N", 0.1667, 0.3333, 0.1677], ["N", 0.3333, 0.6667, 0.1677], ["N", 0.3333, 0.1667, 0.1677], ["N", 0.5, 0.5, 0.1677], ["N", 0.6667, 0.8333, 0.1677], ["N", 0.5, 0.0, 0.1677], ["N", 0.6667, 0.3333, 0.1677], ["N", 0.8333, 0.6667, 0.1677], ["N", 0.8333, 0.1667, 0.1677], ["Ga", 0.0, 0.5, 0.2067], ["Ga", 0.1667, 0.8333, 0.2067], ["Ga", 0.0, 0.0, 0.2067], ["Ga", 0.1667, 0.3333, 0.2067], ["Ga", 0.3333, 0.6667, 0.2067], ["Ga", 0.3333, 0.1667, 0.2067], ["Ga", 0.5, 0.5, 0.2067], ["Ga", 0.6667, 0.8333, 0.2067], ["Ga", 0.5, 0.0, 0.2067], ["Ga", 0.6667, 0.3333, 0.2067], ["Ga", 0.8333, 0.6667, 0.2067], ["Ga", 0.8333, 0.1667, 0.2067], ["N", 0.1667, 0.6667, 0.2194], ["N", 0.3333, 1.0, 0.2194], ["N", 0.1667, 0.1667, 0.2194], ["N", 0.3333, 0.5, 0.2194], ["N", 0.5, 0.8333, 0.2194], ["N", 0.5, 0.3333, 0.2194], ["N", 0.6667, 0.6667, 0.2194], ["N", 0.8333, 1.0, 0.2194], ["N", 0.6667, 0.1667, 0.2194], ["N", 0.8333, 0.5, 0.2194], ["N", 0.0, 0.8333, 0.2194], ["N", 1.0, 0.3333, 0.2194], ["H", 0.3333, 1.0, 0.2397], ["H", 0.1667, 0.1667, 0.2397], ["H", 0.3333, 0.5, 0.2397], ["H", 0.5, 0.8333, 0.2397], ["H", 0.6667, 0.6667, 0.2397], ["H", 0.6667, 0.1667, 0.2397], ["H", 0.8333, 0.5, 0.2397], ["H", 0.0, 0.8333, 0.2397], ["H", 1.0, 0.3333, 0.2397], ["O", 0.4691, 0.5041, 0.5958], ["O", 0.88, 0.1112, 0.7583], ["N", 0.6063, 0.0943, 0.8238], ["O", 0.1868, 0.5911, 0.8955], ["O", 0.34, 0.9941, 0.7063], ["O", 0.2556, 0.16, 0.7019], ["P", 0.4867, 0.5259, 0.9089], ["P", 0.47, 0.9599, 0.8174], ["O", 0.2943, 0.082, 0.7953], ["O", 0.3041, 0.4699, 0.635], ["O", 0.4997, 0.2431, 0.7163], ["O", 0.3375, 0.9512, 0.8281], ["P", 0.7645, 0.1432, 0.8174], ["P", 0.8262, 0.3235, 0.9553], ["O", 0.3691, 0.3037, 0.7678], ["O", 0.6708, 0.8006, 0.9636], ["O", 0.7571, 0.0107, 0.8008], ["P", 0.5241, 0.9761, 0.7592], ["N", 0.4385, 0.7439, 0.8761], ["O", 0.4191, 0.8245, 0.6902], ["O", 0.1629, 0.3905, 0.6786], ["O", 0.9681, 0.8415, 0.6351], ["O", 0.2134, 0.3301, 0.5939], ["O", 0.8286, 0.2989, 0.9242], ["O", 0.6315, 0.9211, 0.7574], ["O", 0.4472, 0.9202, 0.7864], ["O", 0.8101, 0.2534, 0.7926], ["O", 0.9599, 0.4553, 0.9638], ["O", 0.3363, 0.6866, 0.9659], ["O", 0.1399, 0.3032, 0.9628], ["P", 0.6225, 0.3959, 0.7093], ["P", 0.38, 0.6983, 0.8474], ["P", 0.3465, 0.6916, 0.902], ["P", 0.0444, 0.1926, 0.7606], ["O", 0.316, 0.3158, 0.8337], ["P", 0.1536, 0.4008, 0.6503], ["O", 0.3299, 0.7517, 0.6344], ["O", 0.0865, 0.4863, 0.6388], ["P", 0.1205, 0.5162, 0.8664], ["O", 0.9388, 0.4204, 0.5933], ["O", 0.4239, 0.39, 0.9266], ["P", 0.2679, 0.0437, 0.6105], ["O", 0.1096, 0.9527, 0.8321], ["P", 0.8386, 0.1632, 0.9155], ["O", 0.789, 0.6563, 0.9634], ["O", 0.0223, 0.4899, 0.7925], ["P", 0.114, 0.1793, 0.6135], ["O", 0.6965, 0.3305, 0.9633], ["P", 0.3307, 0.4858, 0.6045], ["O", 0.0826, 0.349, 0.7624], ["N", 0.1036, 0.1391, 0.7821], ["O", 0.3919, 0.5786, 0.8335], ["P", 0.2644, 0.412, 0.8366], ["O", 0.9278, 0.6346, 0.7199], ["P", 0.3863, 0.1456, 0.695], ["N", 0.046, 0.6431, 0.6729], ["P", 0.0783, 0.1726, 0.9448], ["O", 0.514, 0.5143, 0.8813], ["O", 0.3637, 0.2303, 0.9651], ["P", 0.6944, 0.969, 0.6115], ["O", 0.2894, 0.5844, 0.5925], ["O", 0.22, 0.654, 0.8465], ["O", 0.9749, 0.479, 0.8661], ["O", 0.0679, 0.255, 0.6341], ["P", 0.05, 0.6292, 0.7037], ["O", 0.4759, 0.9531, 0.9639], ["O", 0.3761, 0.1442, 0.5905], ["P", 0.1938, 0.9348, 0.8118], ["P", 0.4043, 0.8838, 0.6205], ["O", 0.3945, 0.8831, 0.5893], ["P", 0.3464, 0.8189, 0.9522], ["O", 0.7063, 0.0668, 0.5872], ["O", 0.6323, 0.6335, 0.9248], ["O", 0.0107, 0.0397, 0.9622], ["O", 0.4656, 0.8213, 0.8277], ["O", 0.8109, 0.006, 0.6292], ["P", 0.3507, 0.8589, 0.7108], ["O", 0.0884, 0.1775, 0.731], ["O", 0.4028, 0.8697, 0.7401], ["P", 0.8454, 0.468, 0.7282], ["O", 0.8648, 0.406, 0.7542], ["P", 0.1366, 0.0659, 0.7235], ["O", 0.1735, 0.403, 0.8094], ["O", 0.6932, 0.3714, 0.596], ["O", 0.4179, 0.1559, 0.9203], ["O", 0.0788, 0.6935, 0.6222], ["O", 0.6381, 0.8258, 0.5962], ["O", 0.4321, 0.1714, 0.6677], ["P", 0.3604, 0.2296, 0.9343], ["O", 0.5642, 0.9651, 0.627], ["O", 0.871, 0.1915, 0.8378], ["O", 0.8959, 0.6889, 0.5927], ["N", 0.9752, 0.1724, 0.9231], ["O", 0.7154, 0.0561, 0.9024], ["P", 0.2578, 0.1646, 0.7752], ["O", 0.7768, 0.2423, 0.6275], ["P", 0.8599, 0.4111, 0.787], ["O", 0.1477, 0.818, 0.793], ["O", 0.0312, 0.9348, 0.7122], ["O", 0.698, 0.468, 0.7363], ["O", 0.2146, 0.8271, 0.9619], ["O", 0.5254, 0.5386, 0.9678], ["P", 0.81, 0.3675, 0.6126], ["O", 0.5817, 0.123, 0.7532], ["O", 0.1889, 0.7445, 0.7159], ["O", 0.2195, 0.0598, 0.748], ["P", 0.0182, 0.5816, 0.6449], ["O", 0.389, 0.5861, 0.9172], ["N", 0.1425, 0.9069, 0.5943], ["P", 0.6561, 0.6595, 0.9553], ["O", 0.8137, 0.8571, 0.7704], ["O", 0.8627, 0.4916, 0.6357], ["P", 0.7753, 0.9633, 0.7726], ["O", 0.0022, 0.481, 0.7147], ["O", 0.3455, 0.989, 0.6289], ["P", 0.0078, 0.7869, 0.6126], ["O", 0.7569, 0.3717, 0.7034], ["N", 0.1766, 0.412, 0.8614], ["O", 0.8183, 0.189, 0.9663], ["N", 0.3607, 0.8067, 0.9218], ["O", 0.5892, 0.4696, 0.6895], ["O", 0.1972, 0.1726, 0.9278], ["N", 0.2053, 0.1259, 0.6262], ["P", 0.1538, 0.4734, 0.7847], ["O", 0.7841, 0.4743, 0.7977], ["O", 0.0094, 0.0997, 0.5917], ["O", 0.2688, 0.5994, 0.7737]]}, "definitions": "The barrier for holes is the channel's valence edge less the insulator's, and that for electrons is the insulator's conduction edge less the channel's. By our own rule, the glass's valence edge passes over one filled level for every 20 anions, which in oxides usually puts it 0.2 to 0.7 eV under the highest, and with nitrogen can put it further. Its conduction edge passes over up to as many empty levels that are spread over fewer than ten atoms.", "notes_on_the_results": {"why_null": "Most of this design's stacks have no gap, so charge can cross their interfaces and pin the line-up. The mean barriers are left null, as are those of each stack with no gap."}, "run_times": ["r²SCAN and HSE06 on the channel's crystal (4 atoms): 11 s on 16 vCPUs (Intel Xeon).", "melt, quench and vibrations of the glass with PET-MAD, 6 runs (115 atoms): 1,892 to 2,780 s each on 4 vCPUs (AMD EPYC).", "r²SCAN relaxation of the glass in the DFT code, 4 runs (115 atoms): 360 to 850 s each on 16 vCPUs (AMD EPYC, Intel Xeon).", "levels of the glass in the DFT code, once with HSE06 and twice with dielectric-dependent PBE0, 4 runs (115 atoms): 270 to 405 s each on 16 vCPUs (AMD EPYC).", "r²SCAN relaxation of the glass in the DFT code, with no result, 2 runs: 661 to 1,967 s each on 16 vCPUs (AMD EPYC).", "melt and quench of the insulator on the channel with PET-MAD, 10 runs (295 atoms): 1,335 to 2,876 s each on 16 vCPUs (AMD EPYC, Intel Xeon).", "r²SCAN relaxation of the stack in the DFT code, 10 runs (385 atoms): 845 to 1,955 s each on 16 vCPUs (Intel Xeon)."]}